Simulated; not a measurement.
{"series": "XPS lines: Interstitials at interface 1, in a stack of amorphous HfO₂ between W(110) electrodes with 6.2 more O per nm², by the element", "what_changes": "the element. The atom with the hole differs too, as each member says", "about": "These values are gathered from the members' own records, and the series may have further members that aren't given here. A pair of members is compared in the methods that have both. The methods disagree on it if two put it in opposite orders, each by more than any stated margin, and it's otherwise too close to tell if one is within that margin. Signs are counted likewise. A percentage is null where the mean size is within the margin. Agreement between methods doesn't show that they're right.", "quantities": [{"quantity": "the change that the defect makes in an atom's O 1s binding energy, in eV", "methods_and_checks": ["XPS binding energies by ΔSCF in VASP 6.6.1, with plane waves to 420 eV and PAW potentials, in the meta-GGA r²SCAN, the meta-GGA LAK and the GGA PBEsol, each self-consistent. A binding energy is the total energy with one core electron taken from one atom, less the ground state's, with the atoms held. The valence electrons relax about the hole. The hole is spherical and has no spin, and the other core electrons are frozen, so there are no multiplets, spin–orbit splittings, satellites or widths. The structures were relaxed beforehand in our DFT code's r²SCAN. The runs have the one k-point (¼, ¼, 0), 0.2 eV of Gaussian smearing and no spin. The electron goes to the Fermi level, so the cell stays neutral. The hole's periodic images are removed by this study's own model of a Gaussian charge between grounded plates, with the oxide's calculated optical permittivity. The metal's electrons screen the hole, partly on its own atom, whose gain is counted in the bands within about 1 eV of the Fermi level. Holes are made only in the metal and within about 5.5 Å of it, since in so small a cell a further one and its images can pull the oxide's conduction band down to the Fermi level. The defect has the lowest form that a search found near its site, from starts that were built by rule or proposed by learned potentials. It's named as it was built, and its bonds show what it became. Only a few of the added and near atoms have a hole. Most near ones were picked for a bond to an added atom or for the largest change of their potential in our DFT code, so they aren't typical. The Fermi level sets its charge. Its own images are removed by that model too, with the static permittivity and a charge that is fitted to the far atoms' levels. Each binding energy is calculated as a difference from the same line in a gas, and put on an absolute scale by the measured O 1s at 539.9 eV in H₂O (as given in Huang, J. Chem. Theory Comput., 20, 7990, 2024). A shift uses no measured value. Against measurements, this study's HSE06 values (r²SCAN's at metals) were off on average by 0.32 eV (28.4%) in 55 shifts of atoms at interfaces or defects (with the right sign in 50 of the 51 of 0.3 eV or more), 0.33 eV (12.1%) in 16 shifts between layers (with the right sign in 16 of the 16 of 0.3 eV or more) and 0.42 eV (42% of a typical shift of 1 eV) in 38 lines counted from another element's or from a metal's Fermi level. Our marks are 25% with nine right signs in ten for each of the first two groups, and 0.5 eV for the third. By those, the first misses. Without GeO₂'s values, whose miss led us to change Ge's PAW file, the first group was 0.29 eV (26.6%) off, and the first misses. 49 more measured values have no calculated one. A measured peak's assignment to a bonding is itself often inferred, and some were measured on another shell, as Ga's and Ge's 3d. Of the shifts in the first two groups, O's 12 were 0.50 eV (32.1%) off. As a test of the frozen core, HSE06's shifts between gas molecules were set against all-electron ΔSCF in PySCF: O 1s was, on average over 15 shifts, 0.02 eV (1%) off. Each value is one atom's, in one small model, and atoms of one bonding differ by a few tenths of an eV in a glass. The core is frozen but for the hole."], "members": [{"member": "interstitial H, 1.2 Å outside the electrode's outer plane at interface 1: O134, 2.9 Å from the defect's centre, with bonds to two Hf and two W", "r²SCAN": -0.21, "LAK": -0.2, "PBEsol": -0.24}, {"member": "interstitial O, 1.3 Å outside the electrode's outer plane at interface 1: O110, 2.6 Å from the defect's centre, with bonds to three W and one Hf", "note": "With the defect, 4 bonds beyond the defect's own atoms have formed or broken, so the changes include a rearrangement of the stack.", "r²SCAN": 0.53, "LAK": 0.52, "PBEsol": 0.55}], "agreement": {"margin": 0.1, "all methods": {"on_each_member's_sign": {"agree": 2, "disagree": 0}, "on_each_pair's_order": {"agree": 1, "disagree": 0}}, "LAK against r²SCAN": {"on_each_member's_sign": {"agree": 2, "disagree": 0}, "on_each_pair's_order": {"agree": 1, "disagree": 0}, "mean_difference": 0.0, "mean_absolute_difference_as_percent_of_the_mean_size": 2.7, "mean_absolute_difference_in_changes_between_members_as_percent_of_their_mean_size": 2.7}, "PBEsol against r²SCAN": {"on_each_member's_sign": {"agree": 2, "disagree": 0}, "on_each_pair's_order": {"agree": 1, "disagree": 0}, "mean_difference": -0.005, "mean_absolute_difference_as_percent_of_the_mean_size": 6.8, "mean_absolute_difference_in_changes_between_members_as_percent_of_their_mean_size": 6.8}}}, {"quantity": "the change that the defect makes in an atom's W 4f binding energy, in eV", "methods_and_checks": ["XPS binding energies by ΔSCF in VASP 6.6.1, with plane waves to 420 eV and PAW potentials, in the meta-GGA r²SCAN, the meta-GGA LAK and the GGA PBEsol, each self-consistent. A binding energy is the total energy with one core electron taken from one atom, less the ground state's, with the atoms held. The valence electrons relax about the hole. The hole is spherical and has no spin, and the other core electrons are frozen, so there are no multiplets, spin–orbit splittings, satellites or widths. The structures were relaxed beforehand in our DFT code's r²SCAN. The runs have the one k-point (¼, ¼, 0), 0.2 eV of Gaussian smearing and no spin. The electron goes to the Fermi level, so the cell stays neutral. The hole's periodic images are removed by this study's own model of a Gaussian charge between grounded plates, with the oxide's calculated optical permittivity. The metal's electrons screen the hole, partly on its own atom, whose gain is counted in the bands within about 1 eV of the Fermi level. Holes are made only in the metal and within about 5.5 Å of it, since in so small a cell a further one and its images can pull the oxide's conduction band down to the Fermi level. The defect has the lowest form that a search found near its site, from starts that were built by rule or proposed by learned potentials. It's named as it was built, and its bonds show what it became. Only a few of the added and near atoms have a hole. Most near ones were picked for a bond to an added atom or for the largest change of their potential in our DFT code, so they aren't typical. The Fermi level sets its charge. Its own images are removed by that model too, with the static permittivity and a charge that is fitted to the far atoms' levels. Each binding energy is calculated as a difference from the same line in a gas, and put on an absolute scale by the measured W 4f₇/₂ at 37.92 eV in W(CO)₆ (as given in Chen, Lawrence Berkeley Laboratory preprint LBL-11443, 1980). A shift uses no measured value. Against measurements, this study's HSE06 values (r²SCAN's at metals) were off on average by 0.32 eV (28.4%) in 55 shifts of atoms at interfaces or defects (with the right sign in 50 of the 51 of 0.3 eV or more), 0.33 eV (12.1%) in 16 shifts between layers (with the right sign in 16 of the 16 of 0.3 eV or more) and 0.42 eV (42% of a typical shift of 1 eV) in 38 lines counted from another element's or from a metal's Fermi level. Our marks are 25% with nine right signs in ten for each of the first two groups, and 0.5 eV for the third. By those, the first misses. Without GeO₂'s values, whose miss led us to change Ge's PAW file, the first group was 0.29 eV (26.6%) off, and the first misses. 49 more measured values have no calculated one. A measured peak's assignment to a bonding is itself often inferred, and some were measured on another shell, as Ga's and Ge's 3d. Of the shifts in the first two groups, W's 3 were 0.08 eV (22%) off, too small. As a test of the frozen core, HSE06's shifts between gas molecules were set against all-electron ΔSCF in PySCF: W 4f was, in one shift, 0.20 eV (5%) too large. Each value is one atom's, in one small model, and atoms of one bonding differ by a few tenths of an eV in a glass. The core is frozen but for the hole."], "members": [{"member": "interstitial H, 1.2 Å outside the electrode's outer plane at interface 1: W68, bonded to the added H, with bonds to six W, two O and one H", "r²SCAN": 0.1, "LAK": 0.11, "PBEsol": 0.09}, {"member": "interstitial O, 1.3 Å outside the electrode's outer plane at interface 1: W72, bonded to the added O, with bonds to six W and three O", "note": "With the defect, 4 bonds beyond the defect's own atoms have formed or broken, so the changes include a rearrangement of the stack.", "r²SCAN": 0.48, "LAK": 0.5, "PBEsol": 0.46}], "agreement": {"margin": 0.1, "all methods": {"on_each_member's_sign": {"agree": 1, "disagree": 0, "too_close_to_tell": 1}, "on_each_pair's_order": {"agree": 1, "disagree": 0}}, "LAK against r²SCAN": {"on_each_member's_sign": {"agree": 1, "disagree": 0, "too_close_to_tell": 1}, "on_each_pair's_order": {"agree": 1, "disagree": 0}, "mean_difference": 0.015, "mean_absolute_difference_as_percent_of_the_mean_size": 5.2, "mean_absolute_difference_in_changes_between_members_as_percent_of_their_mean_size": 2.6}, "PBEsol against r²SCAN": {"on_each_member's_sign": {"agree": 1, "disagree": 0, "too_close_to_tell": 1}, "on_each_pair's_order": {"agree": 1, "disagree": 0}, "mean_difference": -0.015, "mean_absolute_difference_as_percent_of_the_mean_size": 5.2, "mean_absolute_difference_in_changes_between_members_as_percent_of_their_mean_size": 2.6}}}]}